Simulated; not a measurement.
{"formula": "C12H17N4O6P", "space_group": "Pmn2_1", "property": "relaxed structure and formation energy", "method": {"name": "r²SCAN+rVV10", "program": "dft", "known_error": "On molecular and organic crystals with hydrogen in our tests, none with a Hubbard U, it put 14 formation energies 0.1 eV per atom below their measured enthalpies, and made volumes 5% too small, on average. Its competing phases and elements may have used any of our builds. Put on one zero, their energies agreed within 0.13 meV per atom in nine of ten, but about one magnetic run in fifty ended in another state."}, "notes": ["The hull is built from a list of measured and predicted phases of these elements, in the same method. Most of those were relaxed by a learned potential and then loosely by DFT, which in a few left the potential's cell as it was.", "The formation energy leaves out zero-point energy, which matters with so much hydrogen, and in our tests those of compounds rich in N–H bonds lay 0.06 to 0.19 eV per atom below their measured enthalpies.", "The cohesive energy is relative to free atoms, and not to free molecules.", "An organic compound can lie far above the hull and still keep, since its bonds change only over high barriers.", "The groups are judged by their atoms' distances, and leave out bonds to metals.", "A label such as C1 counts that element's sites, in the structure's order.", "The formation energy is relative to graphite, H₂ molecules, black P (measured enthalpies usually start from red P or else from white P, which lies higher), O₂ molecules and N₂ molecules.", "Our list of phases has no other structure of this formula, so none was compared.", "In a crystal of molecules, the gap in r²SCAN+rVV10 was typically 35 to 45% narrower than by G₀W₀ in our tests."], "structure": {"cell": {"a": 22.136, "b": 4.528, "c": 7.08}, "sites": [["C", "4b", 0.1152, 0.0845, 0], ["C", "4b", 0.1422, 0.7299, 0.2648], ["C", "4b", 0.1517, 0.8629, 0.0728], ["C", "4b", 0.1708, 0.0991, 0.7181], ["C", "4b", 0.1988, 0.7605, 0.9603], ["C", "4b", 0.2088, 0.879, 0.7822], ["H", "2a", 0, 0.4141, 0.2213], ["H", "2a", 0, 0.3769, 0.442], ["H", "2a", 0, 0.9918, 0.8011], ["H", "4b", 0.0667, 0.9897, 0.3207], ["H", "4b", 0.0771, 0.1822, 0.073], ["H", "4b", 0.0861, 0.7354, 0.4932], ["H", "4b", 0.0945, 0.3702, 0.7737], ["H", "4b", 0.1745, 0.2058, 0.5812], ["H", "4b", 0.2279, 0.5867, 0.0132], ["H", "4b", 0.2459, 0.7997, 0.6968], ["P", "2a", 0, 0.6801, 0.8105], ["O", "2a", 0, 0.267, 0.3245], ["O", "2a", 0, 0.5878, 0.0145], ["O", "4b", 0.0568, 0.5856, 0.7009], ["O", "4b", 0.1769, 0.5331, 0.3203], ["N", "4b", 0.0964, 0.8335, 0.3664], ["N", "4b", 0.1256, 0.194, 0.8282]], "relaxed_in": "r²SCAN+rVV10", "before_relaxation": {"source": "a measured one from the Crystallography Open Database", "space_group": "Pmn2_1", "cell": {"a": 22.93, "b": 4.591, "c": 7.09}, "sites": [["C", "4b", 0.1154, 0.056, 0], ["C", "4b", 0.1427, 0.7074, 0.2648], ["C", "4b", 0.1521, 0.8441, 0.0735], ["C", "4b", 0.1701, 0.0852, 0.7219], ["C", "4b", 0.1991, 0.7536, 0.9639], ["C", "4b", 0.2084, 0.8751, 0.7866], ["H", "2a", 0, 0.328, 0.2307], ["H", "2a", 0, 0.342, 0.4307], ["H", "2a", 0, 0.908, 0.7967], ["H", "4b", 0.0719, 0.917, 0.3227], ["H", "4b", 0.083, 0.121, 0.0723], ["H", "4b", 0.0895, 0.698, 0.4697], ["H", "4b", 0.0944, 0.32, 0.7737], ["H", "4b", 0.1758, 0.1702, 0.6011], ["H", "4b", 0.225, 0.6086, 0.0103], ["H", "4b", 0.2404, 0.8147, 0.7112], ["P", "2a", 0, 0.6242, 0.8072], ["O", "2a", 0, 0.2139, 0.324], ["O", "2a", 0, 0.5268, 0.0087], ["O", "4b", 0.0541, 0.5332, 0.6961], ["O", "4b", 0.178, 0.5239, 0.3226], ["N", "4b", 0.0966, 0.793, 0.3623], ["N", "4b", 0.1247, 0.1699, 0.829]]}}, "values": {"formation_energy_eV_per_atom": -0.472, "energy_above_hull_meV_per_atom": 187, "cohesive_energy_eV_per_atom": 4.77, "band_gap_eV": 2.95, "gap_is_direct": true, "least_direct_gap_eV": 2.95, "density_g_per_cm3": 1.61, "volume_Å3_per_atom": 8.87, "magnetic_order": "none", "covalent_groups_of_non_metals_per_formula_unit": {"C6H7N2O": 2, "H2O": 1, "HPO3": 1}, "dimensions_of_bonding": 0, "is_polar": true, "nearest_neighbours_Å": {"H–O": 0.97, "H–N": 1.02, "C–H": 1.08, "C–O": 1.24, "C–C": 1.38, "H–P": 1.41, "P–O": 1.5}, "neighbours": {"C1 and C4": "1 H at 1.08 to 1.09 Å, 1 N at 1.33 to 1.34 Å and 1 C at 1.38 to 1.39 Å (N–C–C 120 to 121°)", "C2": "1 O at 1.24 Å, 1 N at 1.33 Å (O–C–N 124°) and 1 C at 1.50 Å", "C3": "3 C (2 at 1.39 and 1 at 1.50 Å)", "C5 and C6": "1 H at 1.08 Å and 2 C at 1.38 to 1.39 Å (C–C–C 119 to 121°)", "H1": "1 O at 0.99 Å, facing 1 O at 1.66 Å (O–H···O 166°)", "H2": "1 O at 0.97 Å, facing 2 O at 2.42 Å (O–H···O 148°)", "H3": "1 P at 1.41 Å", "H4": "1 N at 1.02 Å, facing 1 O at 1.94 Å (N–H···O 160°)", "H5, H8, H9 and H10": "1 C at 1.08 to 1.09 Å", "H6": "1 N at 1.03 Å, facing 1 O at 1.74 Å (N–H···O 171°)", "H7": "1 N at 1.12 Å and 1 O at 1.38 Å", "P": "1 H at 1.41 Å and 3 O (1 at 1.50 and 2 at 1.54 Å)", "O1": "2 H at 0.97 and 0.99 Å (107° apart)", "O2": "1 P at 1.50 Å", "O3": "1 H at 1.38 Å and 1 P at 1.54 Å", "O4": "1 C at 1.24 Å", "N1": "2 H at 1.02 and 1.03 Å (116° apart) and 1 C at 1.33 Å", "N2": "1 H at 1.12 Å and 2 C at 1.33 and 1.34 Å (C–N–C 123°)"}, "lowest_mixture_of_other_formulas": [{"formula": "(NH4)7(HPO4)2(PO4)", "space_group": "P2_1", "share_of_atoms": 0.433, "formation_energy_eV_per_atom": -1.047, "structure_is_from": "the Materials Project"}, {"formula": "C", "share_of_atoms": 0.287}, {"formula": "NH3·H2O", "space_group": "Pbca", "share_of_atoms": 0.117, "formation_energy_eV_per_atom": -0.675}, {"formula": "NH4CH2O2N", "space_group": "Ibam", "share_of_atoms": 0.092, "formation_energy_eV_per_atom": -0.731, "structure_is_from": "the Materials Project"}, {"formula": "(NH4)2CO3·H2O", "space_group": "Pnma", "share_of_atoms": 0.071, "formation_energy_eV_per_atom": -0.855, "structure_is_from": "OQMD"}], "energy_above_that_mixture_meV_per_atom": 187}, "measured": ["Measured at 95 K: a = 22.930 Å, b = 4.591 Å and c = 7.090 Å (Acta Crystallographica E, 2018; COD 2243197). The relaxed volume is 4.9% smaller. In the measured cell, the relaxed fractional coordinates put every atom but H within 0.29 Å of its measured place, and every H within 0.41 Å. A measured place of H is often rough, above all where it was found with X-rays, which hardly see H and put it too near the atom that it is bonded to."], "notes_on_the_results": {"notes": ["DFT reaches this structure both by itself and after a learned potential has taken the relaxation's first steps. No distortion of lower symmetry was looked for, except any that an order of spins or orbitals brings, so the crystal may be unstable against one.", "The strongest bonds, judged by their lengths, form separate C₁₂H₁₅PO₅N₄ and H₂O groups, and the shortest contact between those is H–O at 1.66 Å. Between atoms other than H it is O–O at 2.63 Å.", "No moments survive from a start with parallel spins.", "The band gap is direct, at Γ."]}, "run_times": {"relaxation_and_ground_state": ["The learned potential PET-MAD, first guess at the structure, which DFT may not use (80 atoms): 47 s on 4 vCPUs (AMD EPYC).", "r²SCAN+rVV10 single point, 2 runs (80 atoms, 18 k-points, spin-polarised): 17 to 19 s each on 16 vCPUs (AMD EPYC).", "r²SCAN+rVV10 relaxation, 4 runs (80 atoms): from 21 s (15 k-points, 9 steps) to 38 s (60 k-points, 2 steps) on 16 vCPUs, summing to 2.0 min.", "r²SCAN+rVV10 single point with band energies, 3 runs (80 atoms, 18 k-points): from 11 s (bands at 9 k-points) to 95 s (bands at 57 k-points) on 16 vCPUs, summing to 2.0 min.", "Together these used 77 vCPU-minutes."]}}